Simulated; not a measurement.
{"formula": "Ba3MgSi2O8", "space_group": "P-3", "property": "lattice thermal conductivity", "of": {"temperature_K": 600}, "method": {"name": "the phonons' Boltzmann equation with three-phonon, four-phonon and isotope scattering, and wave-like tunnelling between branches, on forces from r²SCAN", "program": "The DFT code, phono3py 4.13 and FourPhonon 1.3, with our own scripts for the force constants", "known_error": "In our tests near 300 K, some in PBEsol, crystals that were too anharmonic for this method or had imaginary modes came out at 0.3 to 4 times the measured value."}, "notes": ["The crystal is taken as perfectly ordered, and any mixing of its elements on one kind of site, as in a solid solution, would usually lower the conductivity, and greatly if their masses differ widely.", "An element's sites are numbered in the order in which the structure lists them.", "Wavevectors q are in the reciprocal axes of the conventional cell.", "The remaining notes are on the crystal's structure and ground state.", "The gap in r²SCAN is typically 20 to 30% too narrow, by our tests."], "caution": "Some of these results are doubtful; see the notes after them.", "structure": {"cell": {"a": 9.727, "c": 7.284}, "sites": [["Ba", "1a", 0, 0, 0], ["Ba", "2d", "1/3", "2/3", 0.0085], ["Ba", "6g", 0.0021, 0.3341, 0.6811], ["Mg", "1b", 0, 0, 0.5], ["Mg", "2d", "1/3", "2/3", 0.5178], ["Si", "6g", 0.0093, 0.3379, 0.2427], ["O", "6g", 0.0013, 0.8254, 0.6756], ["O", "6g", 0.0514, 0.3572, 0.0275], ["O", "6g", 0.1562, 0.6656, 0.701], ["O", "6g", 0.1558, 0.4903, 0.3513]], "relaxed_in": "r²SCAN", "starting_structure": "a calculated one from the Materials Project"}, "values": {"conductivity_W_per_m_K": null}, "ground_state": {"method": "r²SCAN", "program": "dft", "energy_above_hull_meV_per_atom": 3, "magnetic_order": "none"}, "notes_on_the_results": {"notes": ["The conductivity isn't settled, since at 600 K the calculated widths of its phonons are on average 14.2% of their frequencies, and we trust this perturbation theory only up to 8%. Without four-phonon scattering, whose calculated rates are unsure once they are so high, the mean width would be 7.9%. The fitted force constants give no imaginary phonon.", "The solution itself came to 0.86 W/(m K), as a mean over directions. That and the figures below may be far off, and count as no values. In our tests, crystals that were too anharmonic mostly came out at 0.4 to 0.9 times their measured conductivities, but CuI at 4 times. The force constants were fitted to the forces in 48 randomly displaced supercells, with Born charges found by perturbation theory with r²SCAN.", "By direction, the solution came to 0.87 W/(m K) in the plane of a and b, and 0.84 along c.", "The heat capacity is 2.65 MJ/(m³ K). In displacements as large as classical thermal motion's, the cubic forces are 20% of the harmonic ones. The strongest bonds set that figure, which says little of a loosely held atom. Over all the modes, most of which carry little heat, the phonons' widths are on average 14.2% of their frequencies, and would be 7.9% without four-phonon scattering. Four-phonon collisions make 33% of the scattering of those that carry the heat.", "Half of the heat is carried by phonons below 107 cm⁻¹, and nine tenths below 524, in a spectrum that reaches 1043 and whose widest gap runs from 544 to 825. Half is carried by free paths of over 0.47 nm, in modes that hold 4.8% of the heat capacity. Half is carried by phonons that are faster than 1.7 km/s, and half by those that live longer than 0.37 ps. These medians follow whichever modes still carry the heat, so more scattering can raise them.", "By frequency, in steps of 100 cm⁻¹ from zero, the shares of the heat are 46, 15, 15, 7, 4, 5, 0, 0 and 4%, with 4% above 900. By branch, counted from the lowest at each wavevector, the first 6 carry 5, 11, 3, 3, 7 and 1%, and the other 120 together 70%.", "These are the 8 modes with the largest shares of the heat on this mesh of 125 wavevectors, each with its number of equivalent wavevectors, its frequency, speed and lifetime, and their joint share: branch 2 at q = (1/5, 0, 0), ×6, 26 cm⁻¹, 3.0 km/s, 3.9 ps, 8.8%; branch 5 at q = (1/5, 0, 0), ×6, 45 cm⁻¹, 4.1 km/s, 1.6 ps, 6.5%; branch 8 at q = (1/5, 0, 1/5), ×6, 67 cm⁻¹, 4.0 km/s, 0.81 ps, 3.2%; branch 1 at q = (1/5, 0, 0), ×6, 22 cm⁻¹, 2.6 km/s, 1.8 ps, 3.1%; branch 8 at q = (0, 1/5, 1/5), ×6, 66 cm⁻¹, 4.3 km/s, 0.48 ps, 2.2%; branch 8 at q = (3/5, −1/5, 1/5), ×6, 71 cm⁻¹, 2.6 km/s, 0.91 ps, 1.0%; branch 3 at q = (1/5, 0, 2/5), ×6, 56 cm⁻¹, 2.3 km/s, 0.99 ps, 0.9%; branch 2 at q = (0, 0, 1/5), ×2, 25 cm⁻¹, 2.5 km/s, 1.1 ps, 0.8%. The modes nearest Γ also stand for the longer waves that the mesh misses, so their shares, and those of the lowest frequencies, depend on the mesh. The four-phonon rates are sampled at random, so the lifetime and share of a mode that is scattered mostly that way can be far off.", "It would be 20% higher without four-phonon scattering, the same with one isotope of each element, and the same by relaxation times. Tunnelling between modes gives 74% of it, or 0.64 W/(m K), which is left out of the shares of the heat above. Our own correction for the longest sound waves, which phono3py's mesh samples poorly, gives 2% of the conductivity. In grains of 100 nm, whose walls scatter every phonon, it is 0.86 W/(m K), or 100% as much. Of the heat in those grains, tunnelling aside, half is carried below 110 cm⁻¹ and nine tenths below 524, and the lowest three branches carry 17%. With the bulk crystal's tunnelling, the conductivity within such a grain is 0.87 W/(m K) along a, 0.87 along b and 0.84 along c. Tunnelling isn't calculated again for the mean values without four-phonon scattering, with one isotope of each element and in grains, but is held at 0.64 W/(m K).", "By the fitted force constants, the lowest optical mode at Γ is 30 cm⁻¹, with 87% of its kinetic energy on O (62% on O2 and 17% on O1); and the lowest mode of the waves that double the cell, at A, is 28 cm⁻¹, moving the atoms mostly perpendicular to c, with 76% of its kinetic energy on Ba (72% on Ba1) and 23% on O (16% on O2). Under 40 cm⁻¹ the fit can be off by tens of cm⁻¹, and can hide a weak instability.", "At 600 K its phonons are strongly damped. Heat then also shifts their frequencies, which is left out, and can change the value by a third or more.", "A separate calculation of its harmonic spectrum, by frozen waves, found no imaginary mode at its own wavevectors."]}, "run_times": {"this_property": ["Drawing of randomly displaced supercells: 3 s on 4 vCPUs (Intel Xeon).", "r²SCAN single point, 52 runs: from 11 s (126 atoms, 2 k-points) to 48 s (210 atoms, 2 k-points) on 16 vCPUs (AMD EPYC), summing to 20 min.", "r²SCAN DFPT permittivity and Born charges with their ground state (42 atoms, 18 k-points, further k-points of its own for the field's response): 31 s on 16 vCPUs (AMD EPYC).", "phono3py and FourPhonon, phonon Boltzmann transport with three-phonon scattering and randomly sampled four-phonon processes, after a fit of force constants to given forces (42 atoms, 125 three-phonon q-points): 12 min on 16 vCPUs (AMD EPYC).", "Together these used 8.7 vCPU-hours."]}}